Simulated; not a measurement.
{"formula": "Pb2CoTeO6", "space_group": "P-1", "property": "Bader charges", "method": {"name": "r²SCAN+U (U = 2.3 eV on Co), with Bader's analysis of the density", "program": "our DFT code", "known_error": "In our tests on over 100 crystals, our DFT code's and VASP's mean charges of an element differed by 0.01 e in the median, and by about 0.3 e at most, in perchlorates, where our DFT code's match a calculation with all the electrons."}, "notes": ["A Bader charge is not an oxidation state: in a salt it's usually smaller, and in an alloy it also counts how the atoms share the space.", "Our own script averages the atoms' charges, and gives any maximum of the density on a bond between two like atoms of a non-metal or metalloid to those atoms.", "The values leave out spin–orbit coupling.", "The remaining notes are on the crystal's structure and ground state.", "In our tests on oxides, the gap in r²SCAN with a U missed measured ones by 0.5 eV on average, and was about as often too wide as too narrow.", "r²SCAN+U can choose the wrong magnetic order, or give one to a crystal that really has none.", "With a U, an order of the d orbitals can distort a crystal far more than it really does."], "structure": {"cell": {"a": 5.638, "b": 5.659, "c": 5.66, "alpha": 60.42, "beta": 60.98, "gamma": 60.25}, "sites": [["Pb", "2i", 0.2463, 0.2514, 0.2583], ["Co", "1a", 0, 0, 0], ["Te", "1h", 0.5, 0.5, 0.5], ["O", "2i", 0.2222, 0.3011, 0.714], ["O", "2i", 0.2459, 0.7816, 0.6952], ["O", "2i", 0.3157, 0.7347, 0.2068]], "relaxed_in": "r²SCAN+U (U = 2.3 eV on Co)", "starting_structure": "a calculated one from the Materials Project"}, "values": {"mean_charges_e": {"Pb": 1.45, "Co": 1.48, "Te": 3.4, "O": -1.3}, "mean_basin_volumes_Å3": {"Pb": 19.2, "Co": 9.0, "Te": 8.3, "O": 12.3}}, "ground_state": {"method": "r²SCAN+U", "program": "our DFT code", "energy_above_hull_meV_per_atom": 27, "magnetic_order": "antiferromagnetic"}, "notes_on_the_results": {"notes": ["The remaining notes are on the crystal's structure and ground state.", "The crystal's relaxation began in space group C2/m with 10 atoms in the primitive cell, and didn't keep that symmetry."]}, "run_times": {"this_property": ["Our DFT code, r²SCAN+U single point with Bader charges (20 atoms, 196 k-points, spin-polarised): 75 s on 16 vCPUs (AMD EPYC)."]}}